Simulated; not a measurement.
{"formula": "La2PdAu4Ga3", "space_group": "P-4m2", "property": "relaxed structure and formation energy", "method": {"name": "r²SCAN", "program": "our DFT code", "known_error": "On alloys and other crystals with few anions or none in our tests, it missed measured formation enthalpies by 0.05 eV per atom and volumes by 1.5% on average. Its competing phases and elements may have used any of our builds. Put on one zero, their energies agreed within 0.13 meV per atom in nine of ten, but about one magnetic run in fifty ended in another state."}, "notes": ["A learned potential took the relaxation's first steps, and DFT finished it. No distortion of lower symmetry was looked for, except any that an order of spins or orbitals brings, so the crystal may be unstable against one.", "The values with spin–orbit coupling rest on a further run, with no atom moved. All the others leave it out. In our tests on six compounds, our DFT code and VASP differed by 0.01 eV per atom on average in the coupling's effect on the formation energy.", "The hull is built from a list of measured and predicted phases of these elements, in the same method. Most of those were relaxed by a learned potential and then loosely by DFT, which in a few left the potential's cell as it was.", "In our tests the cohesive energies of 22 transition metals missed by 0.4 eV per atom on average, and a compound carries its elements' errors in proportion.", "The states at the Fermi level are averaged over about 0.1 eV.", "A label such as Au1 counts that element's sites, in the structure's order.", "The formation energy is relative to double hcp La, fcc Pd (ferromagnetic in r²SCAN, unlike the real metal; the moments lower that metal by about 10 meV per Pd atom), fcc Au and α-Ga.", "Our list of phases has no other structure of this formula, so none was compared."], "structure": {"cell": {"a": 4.411, "c": 10.765}, "sites": [["La", "2g", 0, 0.5, 0.244], ["Pd", "1a", 0, 0, 0], ["Au", "1c", 0.5, 0.5, 0.5], ["Au", "1d", 0, 0, 0.5], ["Au", "2g", 0, 0.5, 0.8591], ["Ga", "1b", 0.5, 0.5, 0], ["Ga", "2g", 0, 0.5, 0.6267]], "relaxed_in": "r²SCAN", "before_relaxation": {"source": "a calculated one from the Alexandria database", "space_group": "P-4m2", "cell": {"a": 4.422, "c": 10.966}, "sites": [["La", "2g", 0, 0.5, 0.2457], ["Pd", "1a", 0, 0, 0], ["Au", "1c", 0.5, 0.5, 0.5], ["Au", "1d", 0, 0, 0.5], ["Au", "2g", 0, 0.5, 0.8567], ["Ga", "1b", 0.5, 0.5, 0], ["Ga", "2g", 0, 0.5, 0.6271]]}}, "values": {"formation_energy_eV_per_atom": -0.706, "energy_above_hull_meV_per_atom": 75, "cohesive_energy_eV_per_atom": 4.12, "band_gap_eV": 0.0, "states_at_fermi_level_per_eV_per_atom": 0.56, "unenhanced_sommerfeld_coefficient_mJ_per_K2_per_mol_of_atoms": 1.31, "density_g_per_cm3": 10.95, "volume_Å3_per_atom": 20.95, "magnetic_order": "none", "formation_energy_with_spin_orbit_eV_per_atom": -0.727, "band_gap_with_spin_orbit_eV": 0.0, "states_at_fermi_level_with_spin_orbit_per_eV_per_atom": 0.53, "dimensions_of_bonding": 3, "is_polar": false, "nearest_neighbours_Å": {"Au–Ga": 2.5, "Pd–Au": 2.68, "La–Au": 3.31}, "neighbours": {"La": "8 Au (4 at 3.31 and 4 at 3.53 Å), 6 Ga (4 at 3.42 and 2 at 3.43 Å) and 2 Pd at 3.43 Å", "Pd": "4 Au at 2.68 Å, 4 Ga at 3.12 Å and 4 La at 3.43 Å [distorted cuboctahedron]", "Au1 and Au2": "4 Ga at 2.59 Å, 4 Au at 3.12 Å and 4 La at 3.53 Å [distorted cuboctahedron]", "Au3": "3 Ga (1 at 2.50 and 2 at 2.68 Å), 2 Pd at 2.68 Å and 4 La at 3.31 Å", "Ga1": "4 Au at 2.68 Å, 4 Pd at 3.12 Å and 4 La at 3.43 Å [distorted cuboctahedron]", "Ga2": "5 Au (1 at 2.50 and 4 at 2.59 Å) and 4 La at 3.42 Å"}, "lowest_mixture_of_other_formulas": [{"formula": "LaAu2Ga2", "space_group": "P4/nmm", "share_of_atoms": 0.583, "formation_energy_eV_per_atom": -0.76, "structure_is_from": "Alexandria"}, {"formula": "LaPd6Ga4", "space_group": "P-6m2", "share_of_atoms": 0.183, "formation_energy_eV_per_atom": -0.795, "structure_is_from": "Alexandria"}, {"formula": "LaAu3", "space_group": "P2_1/m", "share_of_atoms": 0.133, "formation_energy_eV_per_atom": -0.774, "structure_is_from": "our own calculations"}, {"formula": "LaAu2", "space_group": "P6/mmm", "share_of_atoms": 0.1, "formation_energy_eV_per_atom": -0.885, "structure_is_by_analogy": true}], "energy_above_that_mixture_meV_per_atom": 75}, "notes_on_the_results": {"notes": ["No lower state came from starting with parallel or opposed spins."]}, "run_times": {"relaxation_and_ground_state": ["The learned potential PET-MAD, first guess at the structure, which DFT may not use (10 atoms): 15 s on 4 vCPUs (AMD EPYC).", "Our DFT code, r²SCAN single point, 9 runs: from 15 s (10 atoms, 144 k-points, spin-polarised, light settings) to 62 s (20 atoms, 72 k-points, spin-polarised, light settings) on 4 vCPUs (Intel Xeon), summing to 5.6 min.", "Our DFT code, r²SCAN single point, 2 runs (20 atoms, 72 k-points, spin-polarised, light settings): 17 to 33 s each on 16 vCPUs.", "Our DFT code, r²SCAN relaxation (10 atoms, 196 k-points, 5 steps): 27 s on 16 vCPUs (Intel Xeon).", "Our DFT code, r²SCAN single point with band energies (10 atoms, 256 k-points, bands at 121 k-points): 28 s on 16 vCPUs (Intel Xeon).", "Our DFT code, r²SCAN single point with density of states (10 atoms, 147 k-points, 1,176-point k-mesh for the density of states): 23 s on 16 vCPUs (Intel Xeon).", "Our DFT code, r²SCAN+SOC single point with density of states (10 atoms, 147 k-points, 1,176-point k-mesh for the density of states): 78 s on 16 vCPUs (Intel Xeon).", "Together these used 78 vCPU-minutes."]}}